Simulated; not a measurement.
{"formula": "Sr6ZrO8", "space_group": "Fm-3m", "property": "point defect", "of": {"defect": "Nb on Zr's site"}, "method": {"name": "DD-RSH-CAM supercell at one k-point, with the atoms held where r²SCAN left them after a search in PBEsol, and corrected for its size", "program": "VASP 6.6.1, with our DFT code for the band gap and the permittivities, and pydefect 0.10.1 for the correction", "known_error": "Seventeen donors' levels were 0.19 eV from measured ones on average, but the six deeper than 0.1 eV were 0.4 off and the worst 1.7."}, "notes": ["VASP then ran DD-RSH-CAM on six of the defect's structures and on the perfect cell, with the atoms held. Those are the states that were stable in r²SCAN or might become so, with any other spin that lay lowest in PBEsol but that neither of the two could hold, and the hybrid hasn't tested any other charge. The valence-band top is the perfect cell's highest level, moved by r²SCAN's step from its k-point to the true top, and the gap of 6.9 eV is DD-RSH-CAM's by our DFT code. DD-RSH-CAM's share of exact exchange falls from 100% at short range to 30% at long range, which is the inverse of the crystal's electronic permittivity, and is half way between at 0.4 Å. Where a band edge is made of d levels whose shell isn't full, DD-RSH-CAM's gap can be far too wide: by 1 to 3 eV in the monoxides from MnO to NiO (Liu et al., 2020, J. Phys.: Condens. Matter 32, 015502). In our tests it is 0.7 eV too wide in TiO₂, whose shell is empty, and in LiCoO₂, whose cobalt has no moment, it is 6.5 eV where HSE06 gives 4.2.", "Where Nb has a partly filled d or f shell, its levels are less sure, since its structures and spins come from semilocal functionals, and a hybrid too can misplace such a shell.", "Each charge's spin was chosen at a k-point that splits degenerate levels, and in PBEsol unless another came close there, so a higher one may be the true one. Only the nearest neighbours are listed, so longer bonds may be left out.", "The remaining notes are on the crystal's structure and ground state.", "The gap in r²SCAN is typically 20 to 30% too narrow, by our tests."], "values": {"host_band_gap_eV": 6.92, "stable_charges": [1, 0, -1, -2], "transition_levels": [{"charges": "+1/0", "above_valence_band_eV": 5.36, "below_conduction_band_eV": 1.56}, {"charges": "0/-1", "above_valence_band_eV": 6.17, "below_conduction_band_eV": 0.75}, {"charges": "-1/-2", "above_valence_band_eV": 6.59, "below_conduction_band_eV": 0.33}]}, "structure": {"cell": {"a": 10.145}, "sites": [["Sr", "24d", 0, 0.25, 0.25], ["Zr", "4a", 0, 0, 0], ["O", "8c", 0.25, 0.25, 0.25], ["O", "24e", 0.211, 0, 0]], "relaxed_in": "r²SCAN", "starting_structure": "a calculated one from the Alexandria database"}, "ground_state": {"method": "r²SCAN", "program": "our DFT code", "energy_above_hull_meV_per_atom": 19, "magnetic_order": "none"}, "notes_on_the_results": {"notes": ["Charges from +1 to −3 were calculated, in a supercell of 60 atoms whose images lie 10.1 Å apart. There, at one mean-value k-point, away from Γ, VASP relaxed 18 defect structures with PBEsol, and then, with r²SCAN, the best at each charge that the defect held. A relaxation stops, often at its first step in the second functional, once it is predicted to gain under 4 meV more in the first or 8 meV in the second, and that gain is counted. One that runs out of steps may have up to 50 meV left. The size correction (after Kumagai and Oba) uses a static permittivity of 13.7.", "As the Fermi level rises through the gap, the defect's charge goes from +1 to 0, then −1, then −2. (+1/0) lies 5.36 eV above the valence-band top and 1.56 eV below the conduction-band bottom. (0/−1) lies 6.17 eV above the valence-band top and 0.75 eV below the conduction-band bottom. (−1/−2) lies 6.59 eV above the valence-band top and 0.33 eV below the conduction-band bottom.", "Counting from the valence-band top, the study from r²SCAN's energies, in HSE06's gap of 5.3 eV, has (+1/0) at 4.41 eV; (0/−1) at 4.91 eV; (−1/−2) at 5.19 eV. That puts (+1/0) 0.89 eV, (0/−1) 0.39 eV and (−1/−2) 0.10 eV below HSE06's conduction-band bottom.", "At a charge of +1, it has 6 O at 2.05 Å, where Zr had 6 O at 2.14 Å. At a charge of 0, with one unpaired electron and 86% of the atoms' spin on one Nb, it has 6 O at 2.05 to 2.17 Å, where Zr had 6 O at 2.14 Å. At a charge of −1, with two unpaired electrons and 92% of the atoms' spin on one Nb, it has 6 O at 2.16 to 2.23 Å, where Zr had 6 O at 2.14 Å. At a charge of −2, with three unpaired electrons and 92% of the atoms' spin on one Nb, it has 6 O at 2.32 Å, where Zr had 6 O at 2.14 Å."]}, "run_times": {"this_property": ["Our DFT code, r²SCAN DFPT permittivity and Born charges with their ground state (15 atoms, 4×4×4 k-mesh, further k-points of its own for the field's response): 13 s on 16 vCPUs (AMD EPYC).", "Our DFT code, RPA@r²SCAN dielectric matrix at one q-point with its ground state (15 atoms, 4 k-points, 1,089 empty bands, 150 eV screening cutoff): 20 s on 16 vCPUs (AMD EPYC).", "Our DFT code, DD-RSH-CAM single point (15 atoms, 3×3×3 k-mesh): 20 s on 16 vCPUs (AMD EPYC).", "Our DFT code, DD-RSH-CAM's screened stand-in single point with band energies (15 atoms, 3×3×3 k-mesh, bands at 1 k-point): 29 s on 16 vCPUs (AMD EPYC).", "Our DFT code, r²SCAN single point (15 atoms, 4×4×4 k-mesh): 7 s on 4 vCPUs (Intel Xeon 6975P-C).", "Our DFT code, HSE06 single point with band energies (15 atoms, 3×3×3 k-mesh, bands at 1 k-point): 19 s on 16 vCPUs (AMD EPYC).", "Our DFT code, r²SCAN single point with band energies (15 atoms, 4×4×4 k-mesh, bands at 4 k-points): 6 s on 4 vCPUs (Intel Xeon).", "Our DFT code, r²SCAN DFPT Γ-point phonons, permittivity and Born charges with their ground state (15 atoms, 4×4×4 k-mesh, further k-points of its own for the field's response): 73 s on 4 vCPUs (AMD EPYC 9R45).", "pydefect, finite-size charge corrections, 26 runs: 2 to 3 s each on 4 vCPUs, summing to 53 s.", "Its runs, timed or not, include those on the perfect crystal, and the semilocal search for the defect's structures."]}}